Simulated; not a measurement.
{"formula": "SrLaScO4", "space_group": "I4mm", "property": "spin–orbit splittings at the band edges", "method": {"name": "r²SCAN with spin–orbit coupling", "program": "dft", "known_error": "In our tests on 11 semiconductors with no atom heavier than tellurium, r²SCAN's split-off energies were typically 5% under the measured ones (in Carrier and Wei, arXiv:cond-mat/0403409), while its gaps are usually too narrow, and its spin splittings have had only one test against measurement (Sakano et al., arXiv:1205.3005)."}, "notes": ["The bands, and so the gap, were made self-consistent with spin–orbit coupling, with no atom moved.", "Coordinates of k are in the reciprocal axes of the conventional cell.", "The remaining notes are on the crystal's structure and ground state.", "The gap in r²SCAN is typically 20 to 30% too narrow, by our tests."], "values": {"r²SCAN_gap_without_the_coupling_eV": 3.77, "r²SCAN_gap_with_the_coupling_eV": 3.76, "valence_top_at": "near k = (0.19, 0.01, 0.02)", "conduction_bottom_at": "zone-boundary point k = (0, 0, 1)", "valence_spin_splitting_meV": 32, "conduction_spin_splitting_meV": 0, "conduction_spin_splitting_coefficient_α_eV_Å": "under 0.05"}, "structure": {"cell": {"a": 4.031, "c": 12.572}, "sites": [["Sr", "2a", 0, 0, 0], ["La", "2a", 0, 0, 0.2851], ["Sc", "2a", 0, 0, 0.6395], ["O", "2a", 0, 0, 0.4684], ["O", "2a", 0, 0, 0.8126], ["O", "4b", 0, 0.5, 0.1506]], "relaxed_in": "r²SCAN", "starting_structure": "a calculated one from the Materials Project"}, "ground_state": {"method": "r²SCAN", "program": "dft", "energy_above_hull_meV_per_atom": 42, "magnetic_order": "none"}, "notes_on_the_results": {"notes": ["Without the coupling, neither edge is a threefold level that lies clear of the other bands, so no split-off energy is given.", "Spins at the valence edge: the band's two branches lie 32 meV apart. The edge is a valley away from the k-points at which time reversal makes them meet, so it has no linear coefficient.", "Spins at the conduction edge: the band's two branches lie within 1 meV of each other. Near the zone-boundary point k = (0, 0, 1) they have no splitting that is linear in k, or one with a coefficient under 0.05 eV Å. The fit gives about 0.026, which is too small to be resolved here.", "The remaining notes are on the crystal's structure and ground state.", "Another structure of this formula, one from the Materials Project in space group Cmc2_1, lies 9 meV per atom below the crystal."]}, "run_times": {"this_property": ["r²SCAN+SOC single point with band energies (7 atoms, 100 k-points, with a search for the band edges over many further k-points): 13 s on 16 vCPUs (AMD EPYC)."]}}